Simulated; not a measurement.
{"formula": "ZrCrSi", "space_group": "P4/nmm", "property": "optical response and colour of a metal", "method": {"name": "r²SCAN", "program": "dft", "known_error": "In our tests on 21 metals, its reflectance near 633 nm missed the measured one by 4 percentage points in the median, but by 19 to 28 in copper, TiN and AuAl₂, and in an earlier test by 38 in VN."}, "notes": ["The spectrum is that of independent particles, without local fields or spin–orbit coupling. The free electrons' damping isn't calculated, but taken as 0.1 eV. The transitions between bands are smeared by 0.1 eV, and their lifetimes, which would smooth peaks and dips, are left out.", "A reflectance is a flat surface's at normal incidence, and the colour is that of its mirror reflection in daylight. They and ε are means over polarisations. The film is free-standing and has that mean ε, and the sunlight is AM1.5G. The sphere is far smaller than the wavelength, and a value for a range is a mean over photon energy. The dip is the lowest clear local minimum from 390 to 750 nm, and its place is only rough.", "These are the figures of the magnetic order that is given, and can change much with that order. The plasma energy and colour can be far off if the moments are false.", "The lowest plasmon is taken as the first energy at which ε₁ rises through zero with an ε₂ under 2, or under 5 if that zero is sharp. The strongest peak of energy loss can lie far higher. Over 8 eV ε₁ often grazes zero, so the plasmon can be many eV wide, and another zero could have counted. Its energy hasn't been tested against measurement.", "The remaining notes are on the crystal's structure and ground state.", "r²SCAN can give a metal moments that are too large, or that the real one lacks, and can choose the wrong order.", "r²SCAN's large moments on Cr made several metals' volumes over 5% too large in our tests."], "values": {"unscreened_plasma_energy_of_free_electrons_eV": 3.31, "least_unscreened_plasma_energy_over_polarisations_eV": 1.94, "polarisation_of_plasmon_and_onset": "across c", "lowest_plasmon_eV": 17.54, "interband_onset_eV": null, "reflectance_percent": {"450 nm": 43, "550 nm": 52, "633 nm": 52, "650 nm": 52}, "permittivity_at_633_nm": {"ε1": 2.9, "ε2": 20}, "dip_in_reflectance": {"wavelength_nm": 430, "reflectance_percent": 42}, "interband_ε2": {"0.5 eV": 31, "0.75 eV": 22, "1 eV": 28, "1.25 eV": 32, "1.5 eV": 27, "2 eV": 20, "3 eV": 13, "5 eV": 9.4}, "colour_CIELAB": {"L*": 77, "a*": -3, "b*": 8, "C*": 8}, "sunlight_absorbed_by_an_opaque_piece_percent": 47, "daylight_through_a_10_nm_film_percent": 24, "width_of_hyperbolic_range_eV": 0.0, "absorption_of_a_small_sphere_in_water_um2_per_um3": {"400 to 700 nm": 15, "700 to 1350 nm": 4.7}, "mean_interband_ε2_from_800_to_2500_nm": 28}, "structure": {"origin_choice": 2, "cell": {"a": 3.753, "c": 7.061}, "sites": [["Zr", "2c", 0.25, 0.25, 0.354], ["Cr", "2a", 0.75, 0.25, 0], ["Si", "2c", 0.25, 0.25, 0.7516]], "relaxed_in": "r²SCAN", "starting_structure": "a calculated one from the Alexandria database"}, "ground_state": {"method": "r²SCAN", "program": "dft", "energy_above_hull_meV_per_atom": 0, "magnetic_order": "antiferromagnetic"}, "notes_on_the_results": {"notes": ["The free electrons' plasma energy is 3.31 eV (3.8 across c and 1.9 along c). The plasmon is given for light polarised across c, where the crystal conducts best. That polarisation's ε₁ first rises through zero at 0.77 eV, but with an ε₂ of 24 that is too damped to count as a plasmon. The lowest zero that is sharp, or has little loss, is the plasmon at 17.54 eV.", "Up to 8 eV, the mean ε₂ of the transitions between bands has local peaks of 33 at 1.2 eV and 8.2 at 6.8 eV. For light polarised across c, the ε₂ of the transitions between bands is already over 1 at 0.3 eV, the lowest energy that is looked at, so no onset is given. A clear window, in which it stays under 1 just above the plasmon, is looked for only where the plasmon lies under 5 eV.", "The absorption of a small sphere of it in water has no strong, clear peak between 0.5 and 5 eV, but rises to 54 μm² per μm³ by 5 eV. The sphere's plasmon needs ε₁ near −3.5 and a small ε₂.", "From 0.37 eV to 0.77 eV, ε₁ is negative for one polarisation and positive for another, and that is the widest of several such stretches. But to count as hyperbolic it has to be larger in size than ε₂ in both, and no such range is 0.05 eV wide. Within that stretch it comes nearest at 0.60 eV, where ε is −14 + 33i across c and 13 + 29i along c.", "The remaining notes are on the crystal's structure and ground state.", "The crystal's relaxation began in space group Pmmn with 6 atoms in the primitive cell, and ended within 0.03 Å of the higher symmetry of space group P4/nmm."]}, "run_times": {"this_property": ["r²SCAN single point with independent-particle optics (12 atoms, 484 k-points, 242-point k-mesh for the optics, 162 bands, k·p interpolation between the k-points, spin-polarised): 63 s on 16 vCPUs (Intel Xeon)."]}}